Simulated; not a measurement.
{"formula": "CH6Cl5Hg2N3", "space_group": "C222_1", "property": "electric field gradients and quadrupole couplings", "method": {"name": "r²SCAN+rVV10", "program": "dft", "known_error": "These runs use's own PAW data, which differ from the ground state's."}, "notes": ["The gradients are for atoms at rest. Vzz is the tensor's principal value of largest size. A coupling is the size of eQVzz/h, for the isotope's tabulated quadrupole moment Q (Stone, IAEA, INDC(NDS)-0833, 2021). A site's number counts its element's sites in the structure's order.", "Spin–orbit coupling is left out, which can move the gradients at and beside Hg. In our tests it moved some heavy elements' by next to nothing, and Bi's in Bi₂Se₃ by over half.", "We haven't compared a gradient at Hg with measurement, so the known error doesn't cover it.", "Our tests had no ²H, and no ¹⁴N in a molecule. Where water or a CH₃, NH₃ or NH₄ group turns, a measured coupling is an average, and can be far smaller.", "The remaining notes are on the crystal's structure and ground state.", "The gap in r²SCAN+rVV10 is typically 20 to 30% too narrow, by our tests."], "values": {"sites": {"Hg": {"Vzz_1e21_V_per_m2": -47.8, "asymmetry": 0.22, "Vzz_axis": "towards a neighbouring Cl", "isotope": "201Hg", "quadrupole_coupling_size_MHz": 448, "highest_NQR_line_MHz": 226}, "C": {"Vzz_1e21_V_per_m2": 2.98, "asymmetry": 0.06}, "N1": {"Vzz_1e21_V_per_m2": -8.41, "asymmetry": 0.29, "isotope": "14N", "quadrupole_coupling_size_MHz": 4.16, "highest_NQR_line_MHz": 3.42}, "N2": {"Vzz_1e21_V_per_m2": -8.42, "asymmetry": 0.31, "isotope": "14N", "quadrupole_coupling_size_MHz": 4.16, "highest_NQR_line_MHz": 3.44}, "H1": {"Vzz_1e21_V_per_m2": 3.44, "asymmetry": 0.19, "isotope": "2H", "quadrupole_coupling_size_MHz": 0.238, "highest_NQR_line_MHz": 0.19}, "H2": {"Vzz_1e21_V_per_m2": 3.42, "asymmetry": 0.2, "isotope": "2H", "quadrupole_coupling_size_MHz": 0.236, "highest_NQR_line_MHz": 0.189}, "H3": {"Vzz_1e21_V_per_m2": 3.43, "asymmetry": 0.2, "isotope": "2H", "quadrupole_coupling_size_MHz": 0.237, "highest_NQR_line_MHz": 0.19}, "Cl1": {"Vzz_1e21_V_per_m2": -9.71, "asymmetry": 0.39, "isotope": "35Cl", "quadrupole_coupling_size_MHz": 19.2, "highest_NQR_line_MHz": 9.83}, "Cl2": {"Vzz_1e21_V_per_m2": 19.2, "asymmetry": 0.09, "isotope": "35Cl", "quadrupole_coupling_size_MHz": 38.0, "highest_NQR_line_MHz": 19.0}, "Cl3": {"Vzz_1e21_V_per_m2": 22.4, "asymmetry": 0.06, "isotope": "35Cl", "quadrupole_coupling_size_MHz": 44.2, "highest_NQR_line_MHz": 22.1}}}, "structure": {"cell": {"a": 3.906, "b": 15.044, "c": 18.242}, "sites": [["Hg", "8c", 0.1603, 0.1341, 0.4628], ["C", "4b", 0, 0.3833, 0.25], ["N", "4b", 0, 0.2949, 0.25], ["N", "8c", 0.1478, 0.4273, 0.3046], ["H", "8c", 0.087, 0.2595, 0.2932], ["H", "8c", 0.1082, 0.4932, 0.3108], ["H", "8c", 0.2502, 0.3941, 0.3475], ["Cl", "4a", 0.3433, 0, 0], ["Cl", "8c", 0.1383, 0.2013, 0.5797], ["Cl", "8c", 0.1666, 0.1068, 0.3366]], "relaxed_in": "r²SCAN+rVV10", "starting_structure": "a calculated one from the Materials Project"}, "ground_state": {"method": "r²SCAN+rVV10", "program": "dft", "energy_above_hull_meV_per_atom": 26, "magnetic_order": "none"}, "run_times": {"this_property": ["r²SCAN+rVV10 single point with electric field gradients (34 atoms, 96 k-points): 50 s on 4 vCPUs (Intel Xeon)."]}}